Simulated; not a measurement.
{"formula": "SrLu2O4", "space_group": "Fd-3m", "property": "lattice thermal conductivity", "of": {"temperature_K": 300}, "method": {"name": "the phonons' Boltzmann equation with three-phonon, four-phonon and isotope scattering, and wave-like tunnelling between branches, on forces from r²SCAN", "program": "The DFT code, phono3py 4.13 and FourPhonon 1.3, with our own scripts for the force constants", "known_error": "In our test of r²SCAN near 300 K on 44 crystals that are bonded in three dimensions, it lay typically 13% above single crystals' measured values and 50% above polycrystals', and one in ten was off by a factor of 2."}, "notes": ["The conductivity is a mean over directions, for the perfect lattice as it is at 0 K, whether or not that survives to this temperature.", "The force constants were fitted to the forces in 44 randomly displaced supercells, with Born charges found by perturbation theory with r²SCAN.", "The strongest bonds set the cubic forces' share, which says little of a loosely held atom.", "The carriers' medians are weighted by the heat that each mode carries, and that of the free path needn't be the product of the other two. These medians follow whichever modes still carry the heat, so more scattering can raise them.", "Branches are counted from the lowest at each wavevector.", "The phonons' mesh has 729 wavevectors, and a listed mode's share of the heat is that of all its equivalent wavevectors together. The modes nearest Γ also stand for the longer waves that the mesh misses, so their shares, and those of the lowest frequencies, depend on the mesh.", "Tunnelling between branches is in the conductivity, and is left out of the shares of the heat and of the medians.", "The crystal is taken as perfectly ordered, and any mixing of its elements on one kind of site, as in a solid solution, would usually lower the conductivity, and greatly if their masses differ widely.", "Wavevectors q are in the reciprocal axes of the conventional cell.", "The remaining notes are on the crystal's structure and ground state.", "The gap in r²SCAN is typically 20 to 30% too narrow, by our tests."], "caution": "The crystal's structure or ground state is in some doubt; see the notes after the results.", "values": {"conductivity_W_per_m_K": 12, "isotopically_pure_conductivity_W_per_m_K": 12, "conductivity_in_100_nm_grains_W_per_m_K": 5.8, "frequency_below_which_heat_is_carried_in_100_nm_grains_cm-1": {"50%": 62, "90%": 174}, "percent_of_heat_by_the_lowest_three_branches_in_100_nm_grains": 67, "lattice_thermal_diffusivity_mm2_per_s": 5.7, "isochoric_heat_capacity_MJ_per_m3_K": 2.18, "heat_carriers": {"median_free_path_nm": 130, "median_speed_km_per_s": 2.5, "median_lifetime_ps": 44, "percent_of_heat_capacity_that_carries_half_the_heat": 0.74}, "frequency_below_which_heat_is_carried_cm-1": {"50%": 46, "90%": 116}, "percent_of_heat_by_frequency_cm-1": {"0 to 20": 7, "20 to 40": 35, "40 to 60": 24, "60 to 80": 16, "80 to 100": 4, "100 to 120": 3, "120 to 140": 2, "140 to 160": 2, "160 to 180": 2, "over 180": 4}, "percent_of_heat_by_branch": {"1": 25, "2": 30, "3": 28, "4": 1, "5": 1, "6": 4, "7 to 42": 11}, "modes_that_carry_the_most_heat": [{"branch": 3, "at": "q = (1/9, 1/9, 1/9)", "equivalent_wavevectors": 8, "frequency_cm-1": 35, "speed_km_per_s": 5.2, "lifetime_ps": 130, "percent_of_heat": 10.5}, {"branch": 3, "at": "q = (2/9, 0, 0)", "equivalent_wavevectors": 6, "frequency_cm-1": 36, "speed_km_per_s": 4.7, "lifetime_ps": 120, "percent_of_heat": 5.5}, {"branch": 3, "at": "q = (1/3, 1/9, 1/9)", "equivalent_wavevectors": 24, "frequency_cm-1": 62, "speed_km_per_s": 4.4, "lifetime_ps": 34, "percent_of_heat": 4.3}, {"branch": 3, "at": "q = (2/9, 2/9, 0)", "equivalent_wavevectors": 12, "frequency_cm-1": 54, "speed_km_per_s": 4.5, "lifetime_ps": 54, "percent_of_heat": 3.9}, {"branch": 1, "at": "q = (1/9, 1/9, 1/9)", "equivalent_wavevectors": 8, "frequency_cm-1": 15, "speed_km_per_s": 2.1, "lifetime_ps": 240, "percent_of_heat": 3.5}, {"branch": 2, "at": "q = (1/9, 1/9, 1/9)", "equivalent_wavevectors": 8, "frequency_cm-1": 15, "speed_km_per_s": 2.1, "lifetime_ps": 240, "percent_of_heat": 3.5}, {"branch": 1, "at": "q = (1/3, 1/9, 1/9)", "equivalent_wavevectors": 24, "frequency_cm-1": 31, "speed_km_per_s": 2.8, "lifetime_ps": 65, "percent_of_heat": 3.3}, {"branch": 2, "at": "q = (1/3, 1/9, 1/9)", "equivalent_wavevectors": 24, "frequency_cm-1": 33, "speed_km_per_s": 2.4, "lifetime_ps": 75, "percent_of_heat": 3.0}], "heat_capacity_weighted_anharmonic_linewidth_percent_of_frequency": 1.8, "cubic_forces_at_classical_thermal_displacements_percent_of_harmonic": 16, "four_phonon_percent_of_heat_carrying_phonons_scattering": 3, "tunnelling_percent_of_conductivity": 4}, "structure": {"origin_choice": 2, "cell": {"a": 9.608}, "sites": [["Sr", "8a", 0.125, 0.125, 0.125], ["Lu", "16d", 0.5, 0.5, 0.5], ["O", "32e", 0.2677, 0.2677, 0.2677]], "relaxed_in": "r²SCAN", "starting_structure": "a calculated one from the Alexandria database"}, "ground_state": {"method": "r²SCAN", "program": "dft", "energy_above_hull_meV_per_atom": 39, "magnetic_order": "none"}, "notes_on_the_results": {"notes": ["The conductivity would be 3% higher without four-phonon scattering, and 1% lower in the relaxation-time approximation.", "Our own correction for the longest sound waves, which phono3py's mesh samples poorly, gives 14% of the conductivity.", "The grains' walls are taken to scatter every phonon. The conductivity in grains includes 0.41 W/(m K) of tunnelling, which was calculated again with the walls' scattering added to the modes' widths.", "Tunnelling isn't calculated again for the mean values without four-phonon scattering and with one isotope of each element, but is held at 0.51 W/(m K).", "By the fitted force constants, the lowest optical mode at Γ is 80 cm⁻¹, with 96% of its kinetic energy on Lu; and the lowest mode of the waves that double the cell, at L, is 50 cm⁻¹, moving the atoms mostly across the wavevector, with 78% of its kinetic energy on Lu and 12% on O. A mode can be low because its atoms are heavy, so these shares needn't show which atom is held most loosely.", "A separate calculation of its harmonic spectrum, by frozen waves, found no imaginary mode at its own wavevectors.", "The remaining notes are on the crystal's structure and ground state.", "The crystal lies 39 meV per atom above another structure of this formula, one from the Materials Project in space group Pnma."]}, "run_times": {"this_property": ["Drawing of randomly displaced supercells: 1 s on 4 vCPUs (AMD EPYC).", "r²SCAN single point, 36 runs: from 15 s (42 atoms, 4 k-points) to 34 s (42 atoms, 9 k-points) on 4 vCPUs (AMD EPYC), summing to 13 min.", "r²SCAN single point, 12 runs (70 atoms): from 10 s (4 k-points) to 22 s (2×2×2 k-mesh) on 16 vCPUs (AMD EPYC), summing to 2.7 min.", "r²SCAN DFPT permittivity and Born charges with their ground state (14 atoms, 4×4×4 k-mesh, further k-points of its own for the field's response): 12 s on 16 vCPUs (AMD EPYC).", "phono3py and FourPhonon, phonon Boltzmann transport with three-phonon scattering and randomly sampled four-phonon processes, after a fit of force constants to given forces (14 atoms, 729 three-phonon q-points): 91 s on 16 vCPUs (AMD EPYC).", "Together these used 2.1 vCPU-hours."]}}